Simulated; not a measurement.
{"formula": "C10H12O2S4W", "space_group": "P-1", "property": "Bader charges", "method": {"name": "r²SCAN+rVV10, with Bader's analysis of the density", "program": "our DFT code", "known_error": "In our tests on over 100 crystals, our DFT code's and VASP's mean charges of an element differed by 0.01 e in the median, and by about 0.3 e at most, in perchlorates, where our DFT code's match a calculation with all the electrons."}, "notes": ["Sites are numbered by element in the order of the structure's list, and are given only where an element's atoms differ by 0.05 e or more.", "A Bader charge is not an oxidation state: in a salt it's usually smaller, and in an alloy it also counts how the atoms share the space.", "Our own script averages the atoms' charges, and gives any maximum of the density on a bond between two like atoms of a non-metal or metalloid to those atoms.", "The values leave out spin–orbit coupling."], "caution": "The crystal's structure or ground state is in some doubt; see the notes after the results.", "structure": {"cell": {"a": 7.021, "b": 7.407, "c": 13.534, "alpha": 93.62, "beta": 92.47, "gamma": 95.35}, "sites": [["W", "2i", 0.2252, 0.2753, 0.2361], ["H", "2i", 0.0742, 0.7791, 0.4827], ["H", "2i", 0.1509, 0.6256, 0.109], ["H", "2i", 0.1685, 0.358, 0.8396], ["H", "2i", 0.1476, 0.8637, 0.121], ["H", "2i", 0.222, 0.1307, 0.8459], ["H", "2i", 0.234, 0.3193, 0.5848], ["H", "2i", 0.2988, 0.7649, 0.0356], ["H", "2i", 0.2844, 0.9114, 0.4528], ["H", "2i", 0.2922, 0.7666, 0.5511], ["H", "2i", 0.3763, 0.2735, 0.4827], ["H", "2i", 0.3745, 0.1339, 0.584], ["H", "2i", 0.4008, 0.3105, 0.8789], ["C", "2i", 0.0002, 0.7386, 0.9897], ["C", "2i", 0.0422, 0.1029, 0.3004], ["C", "2i", 0.1593, 0.7484, 0.0677], ["C", "2i", 0.1883, 0.2671, 0.987], ["C", "2i", 0.2283, 0.7794, 0.477], ["C", "2i", 0.2487, 0.2674, 0.8823], ["C", "2i", 0.2788, 0.6293, 0.4065], ["C", "2i", 0.3702, 0.2736, 0.5634], ["C", "2i", 0.3981, 0.0799, 0.2514], ["C", "2i", 0.4653, 0.6069, 0.387], ["O", "2i", 0.0595, 1.0012, 0.6631], ["O", "2i", 0.4938, 0.9636, 0.2608], ["S", "2i", 0.0594, 0.7373, 0.868], ["S", "2i", 0.0961, 0.4824, 0.3511], ["S", "2i", 0.3639, 0.2652, 0.0787], ["S", "2i", 0.484, 0.5615, 0.6977]], "relaxed_in": "r²SCAN+rVV10", "starting_structure": "a measured one from the Crystallography Open Database"}, "values": {"mean_charges_e": {"W": 1.64, "H": 0.05, "C": 0.09, "O": -1.19, "S": -0.18}, "charges_of_unlike_sites_e": {"C1": -0.19, "C2": 0.86, "C3": -0.02, "C4": -0.2, "C5": 0.0, "C6": -0.01, "C7": -0.19, "C8": -0.01, "C9": 0.87, "C10": -0.19}, "mean_basin_volumes_Å3": {"W": 14.2, "H": 6.6, "C": 10.2, "O": 19.9, "S": 27.4}}, "ground_state": {"method": "r²SCAN+rVV10", "program": "our DFT code", "energy_above_hull_meV_per_atom": 193, "magnetic_order": "none"}, "notes_on_the_results": {"notes": ["The remaining notes are on the crystal's structure and ground state.", "In our tests on crystals of molecules, so narrow a gap in r²SCAN+rVV10 was typically 25 to 40% narrower than HSE06's."]}, "run_times": {"this_property": ["Our DFT code, r²SCAN+rVV10 single point with Bader charges (58 atoms, 60 k-points): 51 s on 16 vCPUs (Intel Xeon)."]}}